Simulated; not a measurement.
{"formula": "PdCuSn4", "space_group": "I4/mcm", "property": "plasma frequency and Fermi velocity", "method": {"name": "r²SCAN", "program": "The DFT code and BoltzTraP2 26.3.1", "known_error": "In our tests on 28 metals, its plasma frequencies missed the measured ones by 13% in the median and were mostly too high, most of all in the magnets Fe and FeSn, at 1.7 and 2.6 times the measured."}, "notes": ["BoltzTraP2 interpolated the bands from 520 irreducible k-points. The sums over the Fermi surface are at 300 K, without spin–orbit coupling. The plasma frequency is Drude's, unscreened. All electrons are taken to have one mean free path λ, which isn't calculated. Correlations that make electrons heavier are left out.", "The remaining notes are on the crystal's structure and ground state.", "r²SCAN puts grey tin, the reference for Sn, about 0.1 eV per atom too far below white tin, the metal (against the real difference in Mehl et al., arXiv:2010.07168). So a metal's formation energy can be about 0.1 eV too high for each Sn atom, as our fit to measured intermetallics also finds, with a wide scatter. That changes its energy above the hull only where elemental Sn is a competing phase."], "values": {"plasma_frequency_eV": 5.28, "rms_fermi_velocity_1e5_m_per_s": 8.1, "resistivity_times_mean_free_path_1e-16_ohm_m2": 15.1, "lowest_plasma_frequency_eV": 4.74, "highest_plasma_frequency_eV": 6.22, "resistivity_times_mean_free_path_along_best_axis_1e-16_ohm_m2": 11.4, "resistivity_times_mean_free_path_along_worst_axis_1e-16_ohm_m2": 18.0}, "structure": {"cell": {"a": 6.61, "c": 11.683}, "sites": [["Pd", "4a", 0, 0, 0.25], ["Cu", "4c", 0, 0, 0], ["Sn", "16l", 0.1616, 0.6616, 0.1296]], "relaxed_in": "r²SCAN", "starting_structure": "a calculated one from the Alexandria database"}, "ground_state": {"method": "r²SCAN", "program": "dft", "energy_above_hull_meV_per_atom": 125, "magnetic_order": "none"}, "notes_on_the_results": {"notes": ["The plasma frequency is 4.74 eV in the ab plane and 6.22 along c, with a root mean square of 5.28. On their own k-mesh, these sums have 0.35 states per eV and atom at the Fermi level.", "The resistivity times λ is 18.0 × 10⁻¹⁶ Ω m² in the ab plane and 11.4 along c, with a harmonic mean of 15.1."]}, "run_times": {"this_property": ["r²SCAN single point with band energies (12 atoms, 200 k-points, bands at 38 k-points): 32 s on 4 vCPUs (Intel Xeon).", "r²SCAN single point with band energies, 6 runs (12 atoms, 200 k-points): from 23 s (bands at 84 k-points) to 48 s (bands at 320 k-points) on 16 vCPUs, summing to 3.2 min.", "BoltzTraP2, band interpolation and Boltzmann transport, 4 runs (12 atoms, 7 bands): from 8 s (38 irreducible k-points) to 14 s (520 irreducible k-points) on 4 vCPUs (AMD EPYC), summing to 44 s.", "Together these used 57 vCPU-minutes."]}}